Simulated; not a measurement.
{"formula": "Fe2V2O7", "space_group": "C2/m", "property": "relaxed structure and formation energy", "method": {"name": "r²SCAN+U (U = 2.5 eV on Fe and 1 eV on V)", "program": "dft", "known_error": "On oxides and halides with a U in our tests, it missed measured formation enthalpies by 0.03 eV per atom and volumes by 1% on average. Its competing phases and elements may have used any of our builds. Put on one zero, their energies agreed within 0.13 meV per atom in nine of ten, but about one magnetic run in fifty ended in another state."}, "notes": ["The hull is built from a list of measured and predicted phases of these elements, in the same method. Most of those were relaxed by a learned potential and then loosely by DFT, which in a few left the potential's cell as it was.", "The energies of the metals with a U, and of O₂, F₂ and Cl₂, each have a shift that is fitted to measured formation enthalpies.", "A label such as O1 counts that element's sites, in the structure's order.", "The formation energy is relative to Fe's fitted energy, V's fitted energy and O₂'s fitted energy.", "Our list of phases has no other structure of this formula, so none was compared.", "Its gap is called direct or indirect in the zone of the magnetic cell, which is twice as large as the crystal's primitive cell and folds its bands.", "In our tests on oxides, the gap in r²SCAN with a U missed measured ones by 0.5 eV on average, and was about as often too wide as too narrow.", "r²SCAN+U can choose the wrong magnetic order, or give one to a crystal that really has none."], "caution": "Some of these results are doubtful; see the notes after them.", "values": {"formation_energy_eV_per_atom": -2.085, "energy_above_hull_meV_per_atom": 33, "band_gap_eV": 0.81, "gap_is_direct": false, "least_direct_gap_eV": 0.87, "density_g_per_cm3": 3.99, "volume_Å3_per_atom": 12.3, "magnetic_order": "antiferromagnetic", "kind_of_order_is_decided_in_this_method": true, "net_moment_μB_per_formula_unit": 0.0, "dimensions_of_bonding": 3, "is_polar": false, "nearest_neighbours_Å": {"V–O": 1.71, "Fe–O": 2.09}, "neighbours": {"Fe": "6 O (2 at 2.09, 2 at 2.14 and 2 at 2.15 Å)", "V": "5 O (4 at 1.71 to 1.75 and 1 at 2.35 Å)", "O1": "2 V at 1.75 Å (180° apart)", "O2": "2 V at 1.74 and 2.35 Å and 2 Fe at 2.15 Å", "O3": "1 V at 1.71 Å and 2 Fe at 2.09 and 2.14 Å"}, "shortest_distances_of_other_pairs_Å": {"V–V": 3.21, "Fe–V": 3.23, "Fe–Fe": 3.31}, "lowest_mixture_of_other_formulas": [{"formula": "VO2", "space_group": "P2_1/c", "share_of_atoms": 0.545, "formation_energy_eV_per_atom": -2.465, "structure_is_from": "our own calculations"}, {"formula": "Fe2O3", "space_group": "R-3c", "share_of_atoms": 0.455, "formation_energy_eV_per_atom": -1.703, "structure_is_from": "the Materials Project"}], "energy_above_that_mixture_meV_per_atom": 33}, "structure": {"cell": {"a": 6.413, "b": 8.747, "c": 4.919, "beta": 101.21}, "sites": [["Fe", "4g", 0, 0.3106, 0], ["V", "4i", 0.2467, 0, 0.398], ["O", "2c", 0, 0, 0.5], ["O", "4i", 0.4161, 0, 0.7201], ["O", "8j", 0.2367, 0.1638, 0.2061]], "relaxed_in": "r²SCAN+U (U = 2.5 eV on Fe and 1 eV on V)", "before_relaxation": {"source": "a calculated one from the Open Quantum Materials Database", "space_group": "P1", "cell": {"a": 4.907, "b": 5.4, "c": 5.436, "alpha": 107.32, "beta": 96.21, "gamma": 97.41}, "sites": [["Fe", "1a", 0, 0, 0], ["Fe", "1a", 0.0165, 0.378, 0.6192], ["V", "1a", 0.4085, 0.9383, 0.5484], ["V", "1a", 0.614, 0.4385, 0.0541], ["O", "1a", 0.2111, 0.0951, 0.3779], ["O", "1a", 0.2233, 0.7498, 0.6975], ["O", "1a", 0.281, 0.267, 0.8943], ["O", "1a", 0.5186, 0.704, 0.2943], ["O", "1a", 0.7321, 0.1164, 0.7332], ["O", "1a", 0.7967, 0.2935, 0.2446], ["O", "1a", 0.8115, 0.624, 0.9021]]}}, "notes_on_the_results": {"notes": ["DFT reaches this structure both by itself and after a learned potential has taken the relaxation's first steps. No distortion of lower symmetry was looked for, except any that an order of spins or orbitals brings, so the crystal may be unstable against one.", "The crystal's relaxation began in space group P1 with 11 atoms in the primitive cell, and ended within 0.03 Å of the higher symmetry of space group C2/m.", "Through its 6 O, Fe shares edges with 3 Fe and 2 V, and corners with 4 V. Through its 5 O, V shares edges with 2 Fe and 1 V, and corners with 4 Fe and 1 V (V–O–V 180°).", "The relaxed crystal is itself among the listed phases, one built by analogy with a form of Mn₂V₂O₇.", "Occupations of the d shells' natural orbitals, out of 1 for each spin, with U = 2.5 eV on Fe and 1 eV on V: Fe, majority 1.00 × 2, 0.99, 0.98 × 2 and minority 0.97, 0.11, 0.08, 0.04 × 2; V, majority 0.36 × 2, 0.33, 0.30, 0.28 and minority 0.36 × 2, 0.32, 0.28, 0.25.", "The electrons with a U may settle in several states, and this is the lowest that a search found in this cell."]}, "run_times": {"relaxation_and_ground_state": ["The learned potential PET-OMat, first guess at the structure, which DFT may not use (11 atoms): 9 s on 4 vCPUs (AMD EPYC).", "r²SCAN+U single point, 8 runs: from 14 s (22 atoms, 18 k-points, spin-polarised, light settings) to 70 s (11 atoms, 96 k-points, spin-polarised) on 4 vCPUs (AMD EPYC), summing to 4.9 min.", "r²SCAN+U single point, 18 runs (spin-polarised): from 17 s (11 atoms, 150 k-points, light settings) to 58 s (44 atoms, 48 k-points, light settings) on 16 vCPUs, summing to 8.1 min.", "r²SCAN+U search for the lowest filling of the orbitals, 3 runs (spin-polarised, light settings): from 56 s (11 atoms, 18 k-points) to 2.2 min (22 atoms, 12 k-points) on 4 vCPUs (AMD EPYC), summing to 4.4 min.", "r²SCAN+U relaxation, 6 runs (spin-polarised): from 25 s (11 atoms, 96 k-points, 6 steps) to 2.8 min (22 atoms, 84 k-points, 12 steps) on 16 vCPUs (AMD EPYC), summing to 7.2 min.", "r²SCAN+U single point with band energies, 3 runs (22 atoms, 144 k-points, spin-polarised): from 33 s (bands at 15 k-points) to 2.2 min (bands at 293 k-points) on 16 vCPUs (AMD EPYC), summing to 3.6 min.", "Together these used 5.7 vCPU-hours."]}}